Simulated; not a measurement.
{"material": "Fd-3m ZnGa₂O₄(100) on Fm-3m TiN(100)", "what": "A dielectric film's permittivity, and the inverse capacitance of its ideal interface, calculated in r²SCAN+rVV10", "check_against_measurements": "The interface capacitance from this method failed its check against measurements, so it is only an ideal, abrupt interface's and shouldn't be taken for a real device's. On six measured capacitors it did worse than guessing, being about 60 m²/F too low for two of amorphous Al₂O₃, for which sapphire stood in, and from 7 too low to 9 too high for the others. The permittivities were far better than guessing, but also missed the bars that were set beforehand: the static one through a few crystals with soft modes, and the electronic one narrowly.", "cell": {"method": "Both lattices are from r²SCAN+rVV10 in VASP, and the electrode is strained to fit the film. This is the pair's smallest fit, whose faces needn't be those that would grow. The learned potential PET-MAD, with D3's dispersion, relaxed 32 placings and chose the endings and how the two lie. r²SCAN+rVV10 in our DFT code then relaxed the stack to 0.01 eV/Å, within any symmetry that it nearly had, and with the electrode's last 3 Å held where that potential left it. The DFT runs have no spin. It wasn't searched for unstable modes, and nothing tests whether the two would react.", "film": {"bulk_lattice_lengths_A": [8.322, 8.322, 8.322], "atoms": 77, "thickness_between_outer_atoms_A": 23.2, "plane_at_the_interface_before_relaxing": "2 O and 1 Ga"}, "electrode": {"bulk_lattice_lengths_A": [4.233, 4.233, 4.233], "atoms": 40, "thickness_between_outer_atoms_A": 9.0, "plane_at_the_interface_before_relaxing": "4 Ti and 4 N", "strain_in_the_plane": "−1.7% and −1.7%"}, "shortest_distance_across": "1.73 Å, from the electrode's Ti to the film's O"}, "with_frozen_ions": {"method": "r²SCAN+rVV10, with electrons and then holes drawn in by a charged sheet over the film. The ions are frozen.", "program": "our DFT code", "no_value": "The gate changed the filling of the film's own levels by more than our limit, which is 2% of the added carriers, with both electrons and holes. That says nothing of a real stack's leakage, since this functional's gaps are too narrow and the levels may belong to the film's cut faces."}, "bulk_crystal": {"method": "The dielectric response of the film's bulk crystal in r²SCAN+rVV10, along the film's normal, at 0 K and in a fixed cell", "program": "our DFT code", "known_error": "Against measurements, the electronic value was 5% too high on average (41 crystals). The static one was a median of 5% off (43), but up to 60% too high where a mode is soft, and over three times too high in rutile.", "pressure_at_this_lattice_GPa": -1.0, "static_permittivity": 10.5, "electronic_permittivity": 3.87}, "structure": {"about": "As relaxed above. The first 77 atoms are the film's.", "cell_in_the_plane_A": [[5.885, 0.0], [0.0, 5.885]], "symbols": "O Ga O Zn O O Ga Ga O O Zn O O Ga Ga O O Zn O O Ga Ga O O Zn O O Ga Ga O O Zn O O Ga Ga O O Zn O O Ga Ga O O Zn O O Ga Ga O O Zn O O Ga Ga O O Zn O O Ga Ga O O Zn O O Ga Ga O O Zn O Ga O Ti N Ti N Ti N Ti N Ti N Ti N Ti N Ti N Ti N Ti N Ti N Ti N Ti N Ti N Ti N Ti N Ti N Ti N Ti N Ti N", "positions_A": "4.22 0.35 39.87; 2.86 1.31 39.43; 1.48 2.38 39.50; 5.30 0.03 38.40; 2.89 4.19 37.55; 2.98 1.55 37.49; 1.39 2.95 37.69; 4.27 2.97 37.24; 5.76 1.64 37.35; 5.78 4.28 37.46; 2.92 5.77 36.42; 4.54 2.97 35.36; 1.30 2.95 35.53; 0.02 4.41 35.38; 0.01 1.48 35.39; 1.32 5.88 35.29; 4.55 5.87 35.30; 2.86 2.94 34.34; 0.00 1.33 33.40; 0.00 4.56 33.39; 4.41 0.00 33.32; 1.46 0.00 33.29; 2.92 4.55 33.21; 2.93 1.33 33.22; -0.01 2.94 32.27; 1.60 0.00 31.31; 4.27 0.00 31.33; 2.94 1.47 31.23; 2.93 4.42 31.23; 4.27 2.94 31.14; 1.60 2.94 31.14; -0.01 0.00 30.20; 2.93 4.28 29.25; 2.94 1.61 29.25; 1.46 2.94 29.16; 4.41 2.94 29.16; -0.01 1.61 29.07; -0.01 4.28 29.07; 2.93 0.00 28.13; 4.54 2.95 27.18; 1.33 2.95 27.18; -0.01 4.42 27.09; -0.01 1.47 27.09; 1.33 0.00 26.99; 4.54 0.00 26.99; 2.93 2.95 26.06; -0.01 1.34 25.10; -0.01 4.55 25.10; 4.41 0.00 25.02; 1.46 0.00 25.02; 2.93 4.55 24.93; 2.93 1.34 24.92; -0.01 2.94 23.98; 1.61 0.00 23.03; 4.26 0.00 23.03; 2.94 1.49 22.95; 2.94 4.41 22.95; 4.27 2.96 22.84; 1.60 2.96 22.84; -0.01 5.84 21.92; 2.94 4.27 20.95; 2.94 1.64 20.98; 1.45 2.96 20.84; 4.42 2.96 20.84; 5.88 1.59 20.82; -0.01 4.28 20.72; 2.94 0.03 19.96; 4.56 2.86 18.85; 1.31 2.86 18.85; -0.01 4.37 18.63; -0.01 1.37 18.91; 1.36 5.87 18.67; 4.52 5.87 18.67; 2.94 3.05 17.66; 5.88 4.30 16.76; 2.93 5.51 17.29; 2.94 1.38 16.67; 2.94 4.34 6.20; 4.41 2.87 6.00; 4.41 2.87 8.22; 2.94 4.34 8.21; 2.94 4.34 10.37; 4.41 2.87 10.34; 4.41 2.88 12.49; 2.94 4.34 12.47; 2.94 4.34 14.51; 4.42 2.87 14.59; 0.00 4.34 6.20; 1.47 2.87 6.00; 1.47 2.87 8.22; 0.00 4.34 8.21; 5.88 4.34 10.29; 1.47 2.87 10.34; 1.47 2.88 12.49; 5.88 4.34 12.45; 5.88 4.33 15.02; 1.46 2.87 14.59; 2.94 1.40 6.20; 4.41 5.82 6.00; 4.41 5.81 8.22; 2.94 1.40 8.21; 2.94 1.40 10.31; 4.41 5.81 10.34; 4.41 5.80 12.49; 2.94 1.40 12.49; 2.94 1.42 14.79; 4.42 5.81 14.60; 0.00 1.40 6.20; 1.47 5.82 6.00; 1.47 5.81 8.22; 0.00 1.40 8.21; 5.88 1.40 10.37; 1.47 5.81 10.34; 1.47 5.80 12.49; 5.88 1.40 12.46; 5.88 1.39 14.45; 1.46 5.81 14.60"}, "notes_on_the_results": {"warnings": ["At the interface, 1 O of the film's atoms lost at least half of their bonds within it."]}, "run_times": ["structure search with the learned potential PET-MAD and D3 (117 atoms): 390 s on 16 vCPUs (AMD EPYC).", "r²SCAN+rVV10 relaxation of the stack in our DFT code (117 atoms): 620 s on 16 vCPUs (AMD EPYC).", "r²SCAN+rVV10 gating of the stack with frozen ions in our DFT code, 2 runs (117 atoms): 664 to 703 s each on 16 vCPUs (AMD EPYC).", "r²SCAN+rVV10 dielectric response of the bulk crystal in our DFT code (14 atoms): 44 s on 16 vCPUs (AMD EPYC)."]}